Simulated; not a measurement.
{"material": "amorphous Nb₂O₅ on SiGe₃", "family": "amorphous insulators on silicon, germanium and other cubic channels", "design": {"channel": "SiGe3", "host": "Nb", "guest": null, "share": 0.2, "nitrogen": 0}, "what": "one periodic stack of amorphous Nb₂O₅ and SiGe₃(001), with two interfaces", "formula": "Nb34Ge64O101Si24", "method": "A stack is periodic, with two abrupt interfaces on SiGe₃(001), and has no native oxide, interlayer, hydrogen or fixed charge. The insulator has just enough extra anions to take the electrons of the faces' cut bonds. The channel is an unstrained, ordered cell of eight atoms, and not a random alloy. The insulator was melted and quenched between the faces by the learned potential PET-MAD, with every mass set to 25 u, under restraints that keep the channel whole, its back bonds free of anions, the anions apart and the film unpolarised. Then r²SCAN relaxed it for up to about eight steps at one k-point, with the channel's inner planes held, and lined up the two sides by the potentials at their atoms. The insulator's edges are medians over 6 cells of the glass alone, which PET-MAD quenched and r²SCAN relaxed. They are from PBE0 with 1/ε∞ of exact exchange, in one snapshot of PET-MAD's zero-point and 300 K vibrations. The channel's edges are HSE06's at r²SCAN's lattice, with the valence edge raised as spin–orbit coupling raises r²SCAN's. The code is our DFT code, but for the channel's lattice and spin–orbit shift and the glass's ε∞, which are VASP's.", "check_against_measurements": {"summary": "This method failed its check, against internal photoemission from one group on 12 channels and photoemission from seven groups on silicon. Between channels, a change in the insulator's conduction edge over the channel's valence edge was 0.68 eV off (root mean square), where 0.5 was allowed and predicting no change gives 0.70. A change of insulator was 0.69 eV off for electrons, against 0.64, and 0.87 for holes, against 0.92. Without silica, both were about twice as far off as predicting no change. Against internal photoemission, the conduction edges of insulators other than silica lay 0.5 eV too low on silicon, on average, and 0.5 eV too high on germanium. Barriers for holes were 0.7 eV too high on average, and Al₂O₃'s and HfO₂'s on silicon 0.9 to 2.3 eV too high. Nine of the alloy channels weren't compared, SiGe among them. The channel's gap, which the barrier for electrons subtracts, is unchecked, as are the density, the permittivity and the bonds.", "properties": {}}, "caveats": ["The potential feels no long-range field, and it sets where the ions near the interface end up, and so the interface's dipole. Melting eight pairs again in r²SCAN moved their mean barriers by up to 0.7 eV, and the standard errors leave that out.", "A stack has a gap if r²SCAN gives it over 0.3 eV at its one k-point. The others are averaged in, and the mean is unsound if they are the majority.", "By our own rule, a cell is partly crystallised if its cations' strongest Bragg peak is over half a perfect crystal's. Glassy ones have 0.15 to 0.4 of it, and some lie between.", "The hybrid's gaps of these glasses can miss those of real films by about 2 eV either way. Silica's is 9.9 eV against a measured 8.9 (Afanas'ev and Stesmans, 2000)."], "this_stack": {"electron_barrier_ev": null, "hole_barrier_ev": null, "r2scan_gap_at_one_k_point_ev": 0.265}, "mean_of_all_stacks": {"electron_barrier_ev": null, "hole_barrier_ev": null, "percent_with_a_gap": 30.0}, "partly_crystallised": false, "strongest_bragg_peak_of_the_cations": 0.214, "mean_atom_of_the_channel_faces": {"bonds_to_insulator_anions": 2.062, "bonds_to_insulator_cations": 0.062, "bonds_along_the_face": 0.0, "share_with_under_four_bonds": 0.0}, "largest_force_left_ev_angstrom": 0.071, "quench_ps": 14.1, "structure_from_learned_potential": {"lattice_angstrom": [[11.229, 0.0, 0.0], [0.0, 11.229, 0.0], [0.0, 0.0, 38.834]], "sites_fractional": [["Ge", 0.9818, 0.9825, 0.356], ["Ge", 0.2879, 0.2899, 0.3556], ["Ge", 0.9868, 0.4844, 0.36], ["Ge", 0.2572, 0.7953, 0.3664], ["Ge", 0.4846, 0.9909, 0.3589], ["Ge", 0.7719, 0.2657, 0.3594], ["Ge", 0.4948, 0.4999, 0.3533], ["Ge", 0.6983, 0.7148, 0.3652], ["Ge", 0.3768, 0.1289, 0.3224], ["Ge", 0.3577, 0.6371, 0.3272], ["Ge", 0.8732, 0.1263, 0.3222], ["Ge", 0.8628, 0.6289, 0.3284], ["Si", 0.1323, 0.3869, 0.3231], ["Si", 0.1294, 0.8816, 0.323], ["Si", 0.6304, 0.3754, 0.323], ["Si", 0.6247, 0.8712, 0.3263], ["Si", 0.25, 0.0033, 0.2884], ["Si", 0.2505, 0.5074, 0.2887], ["Si", 0.7465, 0.9956, 0.2899], ["Si", 0.7525, 0.5008, 0.2894], ["Ge", 0.006, 0.254, 0.2894], ["Ge", 0.999, 0.7496, 0.2911], ["Ge", 0.5061, 0.2517, 0.2882], ["Ge", 0.4964, 0.7523, 0.2904], ["Ge", 0.1264, 0.1236, 0.253], ["Ge", 0.3736, 0.3764, 0.253], ["Ge", 0.1264, 0.6236, 0.253], ["Ge", 0.3736, 0.8764, 0.253], ["Ge", 0.6264, 0.1236, 0.253], ["Ge", 0.8736, 0.3764, 0.253], ["Ge", 0.6264, 0.6236, 0.253], ["Ge", 0.8736, 0.8764, 0.253], ["Ge", 0.0014, 0.9986, 0.2161], ["Ge", 0.2486, 0.2514, 0.2161], ["Ge", 0.0014, 0.4986, 0.2161], ["Ge", 0.2486, 0.7514, 0.2161], ["Ge", 0.5014, 0.9986, 0.2161], ["Ge", 0.7486, 0.2514, 0.2161], ["Ge", 0.5014, 0.4986, 0.2161], ["Ge", 0.7486, 0.7514, 0.2161], ["Ge", 0.3736, 0.1236, 0.1799], ["Ge", 0.3736, 0.6236, 0.1799], ["Ge", 0.8736, 0.1236, 0.1799], ["Ge", 0.8736, 0.6236, 0.1799], ["Si", 0.1264, 0.3764, 0.1799], ["Si", 0.1264, 0.8764, 0.1799], ["Si", 0.6264, 0.3764, 0.1799], ["Si", 0.6264, 0.8764, 0.1799], ["Si", 0.2486, 0.9986, 0.1446], ["Si", 0.2486, 0.4986, 0.1446], ["Si", 0.7486, 0.9986, 0.1446], ["Si", 0.7486, 0.4986, 0.1446], ["Ge", 0.0014, 0.2514, 0.1446], ["Ge", 0.0014, 0.7514, 0.1446], ["Ge", 0.5014, 0.2514, 0.1446], ["Ge", 0.5014, 0.7514, 0.1446], ["Ge", 0.1264, 0.1236, 0.1084], ["Ge", 0.3736, 0.3764, 0.1084], ["Ge", 0.1264, 0.6236, 0.1084], ["Ge", 0.3736, 0.8764, 0.1084], ["Ge", 0.6264, 0.1236, 0.1084], ["Ge", 0.8736, 0.3764, 0.1084], ["Ge", 0.6264, 0.6236, 0.1084], ["Ge", 0.8736, 0.8764, 0.1084], ["Ge", 0.9984, 0.0014, 0.0694], ["Ge", 0.2524, 0.2512, 0.0719], ["Ge", 0.9967, 0.5014, 0.0718], ["Ge", 0.2502, 0.7523, 0.0695], ["Ge", 0.4974, 0.0025, 0.0708], ["Ge", 0.7469, 0.2588, 0.0702], ["Ge", 0.5008, 0.5, 0.0701], ["Ge", 0.7528, 0.7468, 0.0727], ["Ge", 0.3733, 0.1292, 0.0334], ["Ge", 0.3683, 0.6151, 0.0327], ["Ge", 0.8617, 0.1279, 0.0333], ["Ge", 0.8613, 0.6132, 0.0342], ["Si", 0.1268, 0.3772, 0.0386], ["Si", 0.1302, 0.8812, 0.0328], ["Si", 0.6382, 0.3947, 0.0332], ["Si", 0.6235, 0.8697, 0.0394], ["Si", 0.2261, 0.032, 0.9976], ["Si", 0.2155, 0.5119, 0.9993], ["Si", 0.7578, 0.9682, 0.0038], ["Si", 0.7079, 0.5232, 0.9845], ["Ge", 0.0201, 0.2401, 0.0017], ["Ge", 0.0139, 0.7307, 0.0016], ["Ge", 0.5144, 0.2582, 0.0002], ["Ge", 0.5137, 0.7362, 0.0013], ["O", 0.2466, 0.2697, 0.8408], ["O", 0.0221, 0.4805, 0.4844], ["O", 0.2329, 0.0322, 0.8888], ["O", 0.022, 0.936, 0.9121], ["Nb", 0.021, 0.0631, 0.5952], ["Nb", 0.3068, 0.1914, 0.878], ["Nb", 0.4377, 0.5659, 0.7914], ["Nb", 0.0021, 0.4018, 0.4422], ["O", 0.6553, 0.436, 0.9547], ["O", 0.0009, 0.9879, 0.4012], ["O", 0.7346, 0.7726, 0.4064], ["Nb", 0.8839, 0.9138, 0.9417], ["O", 0.0278, 0.663, 0.6081], ["O", 0.6398, 0.1954, 0.463], ["O", 0.0595, 0.4092, 0.6374], ["O", 0.1847, 0.7977, 0.4061], ["Nb", 0.1106, 0.5161, 0.6014], ["Nb", 0.8911, 0.631, 0.9249], ["O", 0.0316, 0.912, 0.614], ["O", 0.6272, 0.642, 0.9849], ["O", 0.2302, 0.4439, 0.9618], ["O", 0.8881, 0.3663, 0.3687], ["O", 0.897, 0.3944, 0.688], ["O", 0.527, 0.0748, 0.3953], ["O", 0.4339, 0.8933, 0.8228], ["Nb", 0.7969, 0.1952, 0.4489], ["O", 0.1673, 0.2471, 0.9084], ["O", 0.016, 0.3716, 0.8457], ["O", 0.3266, 0.4668, 0.7496], ["O", 0.051, 0.9926, 0.7448], ["Nb", 0.6622, 0.0964, 0.9325], ["O", 0.4765, 0.9834, 0.464], ["O", 0.2743, 0.9722, 0.7662], ["O", 0.4471, 0.3363, 0.9647], ["O", 0.6925, 0.0379, 0.8779], ["O", 0.9976, 0.1928, 0.7793], ["O", 0.6961, 0.7563, 0.782], ["O", 0.21, 0.211, 0.3885], ["O", 0.9994, 0.5046, 0.9178], ["O", 0.19, 0.0343, 0.4463], ["O", 0.1296, 0.0823, 0.5617], ["O", 0.8459, 0.9613, 0.8055], ["Nb", 0.118, 0.3875, 0.9293], ["O", 0.8083, 0.5995, 0.7362], ["O", 0.9071, 0.6753, 0.7992], ["O", 0.4948, 0.6294, 0.8308], ["O", 0.5412, 0.9297, 0.7569], ["Nb", 0.6228, 0.6294, 0.8698], ["O", 0.1206, 0.1244, 0.9881], ["O", 0.2584, 0.542, 0.6069], ["O", 0.3374, 0.4644, 0.8171], ["O", 0.1716, 0.3581, 0.4536], ["O", 0.0277, 0.5054, 0.404], ["O", 0.7789, 0.973, 0.7376], ["O", 0.6126, 0.1647, 0.9749], ["O", 0.4042, 0.3002, 0.8985], ["Nb", 0.5006, 0.1135, 0.443], ["O", 0.3831, 0.8849, 0.3753], ["O", 0.0771, 0.5134, 0.7289], ["O", 0.8512, 0.4352, 0.7838], ["O", 0.7199, 0.5712, 0.833], ["O", 0.8339, 0.0759, 0.9301], ["Nb", 0.1878, 0.4371, 0.8401], ["O", 0.1078, 0.3994, 0.7884], ["O", 0.6362, 0.0039, 0.8179], ["O", 0.9772, 0.7499, 0.9556], ["O", 0.0116, 0.3187, 0.9617], ["Nb", 0.9248, 0.0049, 0.7143], ["Nb", 0.4024, 0.8764, 0.7785], ["O", 0.8612, 0.8798, 0.3632], ["Nb", 0.7012, 0.9162, 0.7789], ["O", 0.1462, 0.065, 0.823], ["O", 0.0861, 0.8523, 0.8414], ["O", 0.7941, 0.0159, 0.4391], ["Nb", 0.0152, 0.7011, 0.8346], ["O", 0.4588, 0.7955, 0.9624], ["O", 0.5943, 0.5979, 0.3766], ["Nb", 0.0863, 0.9869, 0.8704], ["O", 0.1226, 0.617, 0.9922], ["O", 0.0284, 0.1777, 0.6313], ["O", 0.9318, 0.1533, 0.6941], ["O", 0.0889, 0.4381, 0.5574], ["O", 0.2301, 0.2205, 0.7598], ["O", 0.2957, 0.9986, 0.9627], ["O", 0.7516, 0.2059, 0.4001], ["O", 0.8382, 0.3622, 0.4487], ["Nb", 0.1277, 0.8699, 0.4496], ["Nb", 0.0081, 0.098, 0.5184], ["O", 0.1441, 0.3053, 0.6997], ["O", 0.1174, 0.2223, 0.5057], ["Nb", 0.8581, 0.8881, 0.4162], ["Nb", 0.1448, 0.3957, 0.5118], ["Nb", 0.9312, 0.5432, 0.7088], ["O", 0.1408, 0.6003, 0.8267], ["O", 0.2887, 0.4409, 0.5111], ["Nb", 0.5273, 0.9568, 0.8664], ["O", 0.5244, 0.5177, 0.8962], ["Nb", 0.9416, 0.3188, 0.8063], ["Nb", 0.1888, 0.1961, 0.4361], ["O", 0.3597, 0.2058, 0.4451], ["O", 0.9498, 0.6735, 0.8754], ["O", 0.0107, 0.2276, 0.4326], ["O", 0.8085, 0.803, 0.9172], ["O", 0.3968, 0.3893, 0.3739], ["O", 0.8879, 0.9075, 0.9931], ["O", 0.9459, 0.8964, 0.6803], ["Nb", 0.3504, 0.8714, 0.9325], ["O", 0.5262, 0.0116, 0.9173], ["O", 0.8023, 0.2276, 0.8232], ["O", 0.9456, 0.0776, 0.8612], ["Nb", 0.1462, 0.0894, 0.7772], ["Nb", 0.9517, 0.7793, 0.6379], ["O", 0.2051, 0.7867, 0.4781], ["O", 0.6207, 0.7925, 0.8679], ["Nb", 0.0195, 0.2891, 0.67], ["Nb", 0.7939, 0.0715, 0.8396], ["O", 0.6357, 0.2514, 0.91], ["Nb", 0.1904, 0.3859, 0.7464], ["O", 0.2027, 0.4644, 0.8854], ["O", 0.701, 0.9539, 0.9649], ["O", 0.9626, 0.8054, 0.4443], ["O", 0.8097, 0.7846, 0.6232], ["O", 0.8346, 0.5582, 0.9659], ["O", 0.3787, 0.7096, 0.7705], ["O", 0.2301, 0.7782, 0.9294], ["Nb", 0.7577, 0.5836, 0.7856], ["O", 0.0386, 0.9687, 0.494], ["O", 0.9547, 0.6539, 0.6755], ["O", 0.4359, 0.0974, 0.8586], ["O", 0.8795, 0.1614, 0.4918], ["O", 0.7478, 0.5916, 0.9013], ["O", 0.4097, 0.859, 0.886], ["Nb", 0.5369, 0.3768, 0.9244], ["O", 0.9052, 0.0767, 0.561], ["O", 0.5941, 0.5297, 0.7746]]}, "structure_after_r2scan": {"lattice_angstrom": [[11.229, 0.0, 0.0], [0.0, 11.229, 0.0], [0.0, 0.0, 38.834]], "sites_fractional": [["Ge", 0.9819, 0.9794, 0.3558], ["Ge", 0.2897, 0.2899, 0.3574], ["Ge", 0.9846, 0.4817, 0.3596], ["Ge", 0.2602, 0.7883, 0.3638], ["Ge", 0.4811, 0.988, 0.3603], ["Ge", 0.7734, 0.2672, 0.3591], ["Ge", 0.496, 0.4969, 0.3543], ["Ge", 0.6949, 0.7109, 0.3651], ["Ge", 0.3762, 0.1282, 0.3236], ["Ge", 0.3609, 0.6322, 0.3267], ["Ge", 0.8748, 0.1262, 0.3229], ["Ge", 0.8612, 0.6264, 0.329], ["Si", 0.1334, 0.3854, 0.3244], ["Si", 0.1297, 0.8806, 0.3229], ["Si", 0.6308, 0.375, 0.3233], ["Si", 0.6236, 0.8715, 0.3277], ["Si", 0.25, 0.0038, 0.2882], ["Si", 0.2496, 0.5052, 0.2885], ["Si", 0.7467, 0.9949, 0.2902], ["Si", 0.7522, 0.5, 0.2891], ["Ge", 0.0068, 0.2543, 0.2894], ["Ge", 0.9978, 0.7482, 0.2909], ["Ge", 0.5056, 0.2508, 0.2884], ["Ge", 0.4973, 0.7533, 0.2903], ["Ge", 0.1264, 0.1236, 0.253], ["Ge", 0.3736, 0.3764, 0.253], ["Ge", 0.1264, 0.6236, 0.253], ["Ge", 0.3736, 0.8764, 0.253], ["Ge", 0.6264, 0.1236, 0.253], ["Ge", 0.8736, 0.3764, 0.253], ["Ge", 0.6264, 0.6236, 0.253], ["Ge", 0.8736, 0.8764, 0.253], ["Ge", 0.0014, 0.9986, 0.2161], ["Ge", 0.2486, 0.2514, 0.2161], ["Ge", 0.0014, 0.4986, 0.2161], ["Ge", 0.2486, 0.7514, 0.2161], ["Ge", 0.5014, 0.9986, 0.2161], ["Ge", 0.7486, 0.2514, 0.2161], ["Ge", 0.5014, 0.4986, 0.2161], ["Ge", 0.7486, 0.7514, 0.2161], ["Ge", 0.3736, 0.1236, 0.1799], ["Ge", 0.3736, 0.6236, 0.1799], ["Ge", 0.8736, 0.1236, 0.1799], ["Ge", 0.8736, 0.6236, 0.1799], ["Si", 0.1264, 0.3764, 0.1799], ["Si", 0.1264, 0.8764, 0.1799], ["Si", 0.6264, 0.3764, 0.1799], ["Si", 0.6264, 0.8764, 0.1799], ["Si", 0.2486, 0.9986, 0.1446], ["Si", 0.2486, 0.4986, 0.1446], ["Si", 0.7486, 0.9986, 0.1446], ["Si", 0.7486, 0.4986, 0.1446], ["Ge", 0.0014, 0.2514, 0.1446], ["Ge", 0.0014, 0.7514, 0.1446], ["Ge", 0.5014, 0.2514, 0.1446], ["Ge", 0.5014, 0.7514, 0.1446], ["Ge", 0.1264, 0.1236, 0.1084], ["Ge", 0.3736, 0.3764, 0.1084], ["Ge", 0.1264, 0.6236, 0.1084], ["Ge", 0.3736, 0.8764, 0.1084], ["Ge", 0.6264, 0.1236, 0.1084], ["Ge", 0.8736, 0.3764, 0.1084], ["Ge", 0.6264, 0.6236, 0.1084], ["Ge", 0.8736, 0.8764, 0.1084], ["Ge", 0.9987, 0.9983, 0.0698], ["Ge", 0.2558, 0.2463, 0.0723], ["Ge", 0.998, 0.5002, 0.0719], ["Ge", 0.2497, 0.7502, 0.0699], ["Ge", 0.4996, 0.0001, 0.0719], ["Ge", 0.7471, 0.2554, 0.0705], ["Ge", 0.5003, 0.4966, 0.0703], ["Ge", 0.7567, 0.7432, 0.0732], ["Ge", 0.3707, 0.1164, 0.0335], ["Ge", 0.3673, 0.613, 0.0326], ["Ge", 0.8618, 0.1242, 0.0332], ["Ge", 0.8562, 0.6042, 0.0339], ["Si", 0.1292, 0.3729, 0.0396], ["Si", 0.1241, 0.8722, 0.0329], ["Si", 0.63, 0.3819, 0.0327], ["Si", 0.6284, 0.869, 0.0412], ["Si", 0.2201, 0.0209, 0.9993], ["Si", 0.2129, 0.5083, 0.0005], ["Si", 0.7616, 0.9627, 0.0042], ["Si", 0.7007, 0.5128, 0.9878], ["Ge", 0.022, 0.2353, 0.0042], ["Ge", 0.0062, 0.7213, 0.0027], ["Ge", 0.5104, 0.2396, 0.0005], ["Ge", 0.5212, 0.7328, 0.0056], ["O", 0.2292, 0.2441, 0.8394], ["O", 0.0104, 0.4721, 0.4829], ["O", 0.1995, 0.0282, 0.8817], ["O", 0.0053, 0.9086, 0.9075], ["Nb", 0.0072, 0.0341, 0.5907], ["Nb", 0.2937, 0.1821, 0.8782], ["Nb", 0.4153, 0.5447, 0.7918], ["Nb", 0.9951, 0.3981, 0.4397], ["O", 0.627, 0.4407, 0.9567], ["O", 0.0032, 0.9791, 0.4013], ["O", 0.7342, 0.7685, 0.4063], ["Nb", 0.8732, 0.8934, 0.9409], ["O", 0.9783, 0.6255, 0.6007], ["O", 0.6366, 0.1896, 0.4633], ["O", 0.0102, 0.3792, 0.632], ["O", 0.1866, 0.7812, 0.4036], ["Nb", 0.0662, 0.4805, 0.5949], ["Nb", 0.8803, 0.6122, 0.9255], ["O", 0.9978, 0.8786, 0.6079], ["O", 0.6364, 0.6419, 0.9889], ["O", 0.2305, 0.4431, 0.962], ["O", 0.8901, 0.3628, 0.3726], ["O", 0.8626, 0.3652, 0.6856], ["O", 0.5136, 0.0694, 0.3983], ["O", 0.4036, 0.873, 0.824], ["Nb", 0.7913, 0.1909, 0.4472], ["O", 0.1761, 0.2356, 0.9135], ["O", 0.9954, 0.3359, 0.8423], ["O", 0.2916, 0.4359, 0.7439], ["O", 0.0148, 0.9668, 0.7383], ["Nb", 0.6541, 0.0775, 0.9328], ["O", 0.4758, 0.9818, 0.4685], ["O", 0.238, 0.9443, 0.7671], ["O", 0.4375, 0.3043, 0.9631], ["O", 0.6685, 0.0231, 0.877], ["O", 0.9605, 0.1746, 0.771], ["O", 0.6704, 0.7339, 0.7801], ["O", 0.2192, 0.2118, 0.3919], ["O", 0.9989, 0.4968, 0.9188], ["O", 0.1897, 0.0233, 0.4439], ["O", 0.1228, 0.0553, 0.5596], ["O", 0.817, 0.9417, 0.8015], ["Nb", 0.1179, 0.3794, 0.9313], ["O", 0.7818, 0.5734, 0.7338], ["O", 0.8795, 0.6532, 0.7982], ["O", 0.4724, 0.6041, 0.8308], ["O", 0.5077, 0.9094, 0.7585], ["Nb", 0.6098, 0.6077, 0.8701], ["O", 0.1208, 0.12, 0.9902], ["O", 0.2109, 0.5106, 0.6045], ["O", 0.3098, 0.4392, 0.8129], ["O", 0.1663, 0.3581, 0.4535], ["O", 0.0289, 0.508, 0.4034], ["O", 0.7454, 0.9446, 0.7337], ["O", 0.6117, 0.1437, 0.9766], ["O", 0.4025, 0.2905, 0.8945], ["Nb", 0.4932, 0.1096, 0.4457], ["O", 0.3831, 0.8774, 0.3759], ["O", 0.0421, 0.4874, 0.725], ["O", 0.8245, 0.413, 0.7822], ["O", 0.6962, 0.5483, 0.831], ["O", 0.823, 0.0541, 0.9266], ["Nb", 0.1591, 0.4084, 0.8368], ["O", 0.0813, 0.3723, 0.7847], ["O", 0.6098, 0.9764, 0.8175], ["O", 0.9663, 0.7325, 0.9555], ["O", 0.0131, 0.3122, 0.963], ["Nb", 0.8869, 0.9758, 0.7077], ["Nb", 0.37, 0.8543, 0.7798], ["O", 0.8579, 0.8804, 0.3632], ["Nb", 0.673, 0.8939, 0.7761], ["O", 0.0958, 0.0529, 0.8169], ["O", 0.0705, 0.8294, 0.8367], ["O", 0.7961, 0.0136, 0.4387], ["Nb", 0.9926, 0.6803, 0.8323], ["O", 0.4737, 0.7986, 0.9664], ["O", 0.5931, 0.5947, 0.3783], ["Nb", 0.0605, 0.9668, 0.8653], ["O", 0.1093, 0.6026, 0.9942], ["O", 0.0126, 0.1426, 0.629], ["O", 0.8905, 0.1248, 0.6883], ["O", 0.0609, 0.3959, 0.5525], ["O", 0.1949, 0.1917, 0.7545], ["O", 0.2805, 0.9825, 0.9629], ["O", 0.7445, 0.2021, 0.3993], ["O", 0.8324, 0.3581, 0.4473], ["Nb", 0.1261, 0.8578, 0.4452], ["Nb", 0.0061, 0.0892, 0.5142], ["O", 0.108, 0.2783, 0.6944], ["O", 0.1275, 0.2015, 0.5007], ["Nb", 0.8567, 0.883, 0.4153], ["Nb", 0.1381, 0.3826, 0.5067], ["Nb", 0.8978, 0.5158, 0.7037], ["O", 0.1122, 0.5726, 0.8247], ["O", 0.271, 0.4491, 0.5142], ["Nb", 0.5045, 0.9349, 0.868], ["O", 0.5101, 0.5052, 0.896], ["Nb", 0.9163, 0.293, 0.8016], ["Nb", 0.1877, 0.1872, 0.4384], ["O", 0.3527, 0.2014, 0.4525], ["O", 0.9331, 0.6591, 0.8742], ["O", 0.0094, 0.2246, 0.4321], ["O", 0.7892, 0.7803, 0.9197], ["O", 0.4003, 0.387, 0.3758], ["O", 0.891, 0.9027, 0.9919], ["O", 0.9082, 0.8665, 0.6746], ["Nb", 0.3489, 0.8494, 0.9385], ["O", 0.5179, 0.9887, 0.9194], ["O", 0.7776, 0.2056, 0.8205], ["O", 0.9119, 0.0475, 0.859], ["Nb", 0.1083, 0.0629, 0.7709], ["Nb", 0.9143, 0.7468, 0.6305], ["O", 0.1971, 0.7791, 0.4762], ["O", 0.5966, 0.7721, 0.8689], ["Nb", 0.9841, 0.2586, 0.6647], ["Nb", 0.7629, 0.0503, 0.8369], ["O", 0.6322, 0.2385, 0.9137], ["Nb", 0.1565, 0.3596, 0.7409], ["O", 0.181, 0.4381, 0.8816], ["O", 0.7014, 0.9395, 0.9658], ["O", 0.9615, 0.7949, 0.442], ["O", 0.7696, 0.758, 0.6188], ["O", 0.8239, 0.5319, 0.9644], ["O", 0.3513, 0.6876, 0.772], ["O", 0.2439, 0.7393, 0.9426], ["Nb", 0.7328, 0.562, 0.7832], ["O", 0.0298, 0.9603, 0.49], ["O", 0.9204, 0.626, 0.6702], ["O", 0.4192, 0.0767, 0.8608], ["O", 0.8798, 0.1626, 0.4906], ["O", 0.7375, 0.5714, 0.8996], ["O", 0.3822, 0.8479, 0.8895], ["Nb", 0.5274, 0.3617, 0.9254], ["O", 0.8967, 0.0645, 0.5573], ["O", 0.5698, 0.506, 0.7739]]}, "definitions": "The barrier for holes is the channel's valence edge less the insulator's, and that for electrons is the insulator's conduction edge less the channel's. By our own rule, the glass's valence edge passes over one filled level for every 20 anions, which in oxides usually puts it 0.2 to 0.7 eV under the highest, and with nitrogen can put it further. Its conduction edge passes over up to as many empty levels that are spread over fewer than ten atoms.", "notes_on_the_results": {"why_null": "Most of this design's stacks have no gap, so charge can cross their interfaces and pin the line-up. The mean barriers are left null, as are those of each stack with no gap."}, "run_times": ["r²SCAN and HSE06 on the channel's crystal in our DFT code (8 atoms): 227 s on 16 vCPUs (AMD EPYC).", "melt, quench and vibrations of the glass with PET-MAD, 6 runs (98 atoms): 1,696 to 1,790 s each on 4 vCPUs (Intel Xeon).", "r²SCAN relaxation of the glass in our DFT code, 6 runs (98 atoms): 217 to 749 s each on 16 vCPUs (AMD EPYC, Intel Xeon).", "levels of the glass in our DFT code, once with HSE06 and twice with dielectric-dependent PBE0, 6 runs (98 atoms): 242 to 459 s each on 16 vCPUs (AMD EPYC).", "melt and quench of the insulator on the channel with PET-MAD, 10 runs (223 atoms): 656 to 1,384 s each on 16 vCPUs (AMD EPYC, Intel Xeon).", "r²SCAN relaxation of the stack in our DFT code, 10 runs (223 atoms): 254 to 726 s each on 16 vCPUs (AMD EPYC, Intel Xeon)."]}